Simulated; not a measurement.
{"formula": "K3Ce2AcS6", "space_group": "C2/m", "property": "effective masses", "method": {"name": "r²SCAN+rVV10 without spin–orbit coupling or phonons, as the bare bands' conductivity masses, averaged over each edge's carriers at 300 K", "program": "The DFT code and BoltzTraP2 26.3.1"}, "notes": ["A carrier's mass is the harmonic mean over directions.", "The distance to the next band is the least at one k-point, among the states within 0.1 eV of the edge.", "Spin–orbit coupling on its heavy atoms can change the masses markedly.", "The moments are held in their order, which a real crystal may have lost at 300 K. Another order, even of nearly the same energy, can halve or double a heavy mass.", "Values are capped at 50 mₑ. A heavier mass is only rough, and the interpolation's noise can make it far too light.", "Coordinates of k are in the reciprocal axes of the conventional cell.", "The remaining notes are on the crystal's structure and ground state.", "r²SCAN leaves the 4f electron of trivalent Ce at the Fermi level, which can make an insulator a metal. A partly filled 4f shell has several states in r²SCAN, and a calculation can end in one that is up to 0.1 eV per atom above the lowest.", "r²SCAN+rVV10 can choose the wrong magnetic order, or give one to a crystal that really has none."], "caution": "Some of these results are doubtful; see the notes after them.", "structure": {"cell": {"a": 7.419, "b": 12.852, "c": 7.678, "beta": 108.81}, "sites": [["K", "2a", 0, 0, 0], ["K", "4g", 0, 0.3337, 0], ["Ce", "4h", 0, 0.1667, 0.5], ["Ac", "2d", 0, 0.5, 0.5], ["S", "4i", 0.2276, 0, 0.7132], ["S", "8j", 0.2427, 0.3282, 0.7125]], "relaxed_in": "r²SCAN+rVV10", "starting_structure": "a calculated one from the Alexandria database"}, "values": {"electron_mass_mₑ": 8.6, "electron_masses_by_direction_mₑ": {"at 14° from the normal to the bc plane": 7.8, "at 14° from c": 9.0, "along b": 9.2}, "electron_density_of_states_mass_mₑ": 7.8, "effective_density_of_conduction_states_at_300_K_per_cm3": 5.5e+20, "conduction_bottom_at": "zone-boundary point k = (0, 1, 0)", "distance_to_the_next_conduction_band_of_its_spin_eV": 0.0, "hole_mass_mₑ": "over 50", "hole_masses_by_direction_mₑ": {"at 20° from c": "over 50", "along b": "over 50", "at 20° from the normal to the bc plane": "over 50"}, "hole_density_of_states_mass_mₑ": 31, "effective_density_of_valence_states_at_300_K_per_cm3": 4.3e+21, "valence_top_at": "Γ", "distance_to_the_next_valence_band_of_its_spin_eV": 2.05}, "ground_state": {"method": "r²SCAN+rVV10", "program": "dft", "energy_above_hull_meV_per_atom": 4, "magnetic_order": "antiferromagnetic", "kind_of_order_is_decided_in_this_method": false}, "notes_on_the_results": {"notes": ["The valence band comes within 0.02 eV of its top at the zone-boundary point k = (0, 1, 0) too.", "Holes, whose edge lies at Γ: 770 mₑ at 20° from c, 1300 along b and 1500 at 20° from the normal to the bc plane, with a harmonic mean of 1100. Their band comes within 0.02 eV of that edge at the zone-boundary point k = (0, 1, 0), where the gap counts as direct. Their density-of-states mass, with all bands and valleys, is 30.8 mₑ. At the edge's own wavevector, the next band of its spin lies 2.05 eV lower. Among the states within 0.1 eV of the edge, that vertical distance is no smaller.", "The gap of these bands, 1.01 eV, is well under HSE06's, 3.17, so their edges may be other states than the real ones, or have other shapes.", "The conduction band may be cerium's 4f, which r²SCAN misplaces.", "The remaining notes are on the crystal's structure and ground state.", "The magnetic order is undecided, since the lowest states are too close to rank with confidence.", "The gap depends on the order: in r²SCAN+rVV10 and on the same k-points, another state, with a net moment of 2.0 μB per formula unit, has a gap that is 0.11 eV narrower.", "Beside the open 4f shell of trivalent Ce, the gap in r²SCAN+rVV10 usually opens at the 4f levels, and one of this size was typically a third of HSE06's in our tests."], "on_the_method": {"known_error": "We have no test on magnets or on bands as narrow as its electrons' and holes', whose masses depend strongly on the functional, and whose real carriers often hop as small polarons."}}, "run_times": {"this_property": ["r²SCAN+rVV10 single point with band energies, 5 runs (12 atoms, 5×5×5 k-mesh, spin-polarised): from 85 s (bands at 320 k-points) to 4.3 min (bands at 249 k-points) on 16 vCPUs, summing to 15 min.", "BoltzTraP2, band interpolation and Boltzmann transport (12 atoms, 14 bands, 530 irreducible k-points): 8 s on 4 vCPUs (AMD EPYC).", "Together these used 4.0 vCPU-hours."]}}